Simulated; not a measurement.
{"material": "amorphous Ni₆₀Nb₃₁Mo₉", "nominal_atomic_percent": {"Mo": 9.0, "Nb": 31.0, "Ni": 60.0}, "how_its_cells_were_made": "The learned potential PET-MAD-S 1.6 cooled 6 melts of about 100 atoms (starting temperature 1800 to 2300 K) at 14 to 18 K/ps, with its pressure corrected to DFT's, to 45% of their starting temperature, and then to 300 K in a few ps. VASP, in r²SCAN at one k-point, without spin, then relaxed each glass's atoms and volume at 0 K. So fast a quench leaves more disorder than a real glass has, and the composition may really crystallise or unmix.", "cell": "Number 6 of 6. One cell's values scatter about the glass's.", "atoms_in_the_cell": {"Mo": 9, "Nb": 32, "Ni": 61}, "structure": {"method": "A learned potential's quench, relaxed in r²SCAN by VASP.", "cubic_cell_side_angstrom": 11.085, "positions_angstrom": {"Mo": [[3.04, 5.83, 3.34], [10.45, 3.92, 0.55], [4.47, 0.45, 6.24], [8.4, 2.54, 0.9], [9.43, 8.8, 10.22], [0.24, 7.51, 6.47], [0.53, 8.37, 9.0], [10.39, 10.12, 7.39], [8.39, 5.22, 10.52]], "Nb": [[9.41, 0.6, 5.08], [8.57, 0.12, 9.04], [5.5, 10.35, 3.54], [9.29, 7.46, 3.81], [5.9, 0.73, 8.48], [6.66, 0.64, 0.33], [10.46, 4.19, 8.93], [1.12, 1.01, 6.46], [10.26, 3.19, 3.11], [11.0, 8.55, 1.56], [2.67, 6.99, 10.25], [0.43, 9.69, 4.66], [0.24, 1.37, 1.2], [2.77, 2.86, 0.48], [3.05, 1.1, 8.6], [6.11, 2.94, 6.33], [6.37, 2.9, 3.12], [6.14, 6.77, 0.58], [8.05, 9.4, 1.51], [2.38, 5.35, 6.24], [3.07, 4.24, 8.96], [0.43, 10.96, 9.61], [2.31, 9.68, 7.01], [8.57, 6.48, 6.67], [5.83, 3.79, 0.3], [6.79, 5.43, 4.95], [5.84, 7.44, 7.56], [8.04, 5.02, 2.23], [2.2, 3.01, 4.47], [6.98, 10.06, 6.51], [2.76, 8.67, 3.14], [7.81, 2.95, 9.15]], "Ni": [[2.58, 1.49, 2.54], [1.45, 4.86, 10.74], [3.74, 10.45, 1.72], [1.26, 3.32, 7.41], [10.19, 1.85, 7.74], [5.32, 3.27, 8.74], [5.15, 5.68, 9.56], [2.83, 10.92, 4.44], [3.58, 2.84, 6.66], [5.68, 9.24, 1.09], [10.8, 5.13, 6.58], [8.74, 3.83, 6.81], [10.61, 5.8, 2.32], [9.36, 0.05, 0.46], [4.63, 1.8, 10.45], [6.8, 9.53, 9.77], [3.91, 3.6, 2.55], [3.9, 7.66, 1.25], [4.95, 7.69, 3.48], [1.65, 6.64, 1.47], [9.16, 8.85, 5.76], [4.82, 8.13, 9.92], [0.56, 1.13, 3.91], [7.95, 9.84, 3.98], [2.02, 9.07, 0.51], [7.08, 7.45, 2.78], [4.47, 4.29, 4.82], [4.82, 1.51, 1.73], [3.75, 5.26, 0.72], [4.71, 9.62, 8.04], [0.68, 4.99, 4.36], [10.82, 6.56, 10.87], [8.26, 2.88, 4.67], [6.76, 8.0, 5.1], [0.76, 7.28, 3.78], [2.46, 0.43, 11.09], [10.06, 10.63, 2.79], [10.74, 2.92, 5.52], [8.85, 7.1, 1.09], [1.15, 5.92, 8.45], [2.76, 9.54, 9.42], [6.8, 0.92, 4.81], [1.16, 2.42, 9.76], [4.54, 6.64, 5.49], [4.51, 9.07, 5.54], [8.33, 8.65, 8.02], [1.47, 4.17, 2.14], [9.38, 5.1, 4.59], [7.01, 5.06, 8.01], [9.8, 6.67, 8.68], [3.28, 7.31, 7.78], [4.64, 10.49, 10.43], [8.08, 0.87, 2.69], [8.01, 1.45, 6.9], [4.45, 1.81, 4.23], [4.77, 5.04, 7.18], [2.43, 7.74, 5.42], [1.36, 10.55, 2.35], [5.47, 5.38, 2.61], [7.37, 7.14, 9.53], [9.96, 1.92, 10.12]]}}, "density": {"method": "The volume that VASP's r²SCAN gave after the learned potential's quench.", "known_error": "Against 31 measured amorphous metals it was 3% high on average, and its root-mean-square error in a change was 9%.", "g_per_cm3": 9.04}, "resistivity": {"method": "Calculated by the Kubo–Greenwood formula, in r²SCAN without spin, by our plane-wave PAW DFT code, at 500 eV on a shifted 3×3×3 mesh. The formula's delta function is broadened to a half-width of 0.1 eV at 1/e of its height. The conductivity is averaged over the axes. The structure is VASP's relaxed one, with no thermal motion, so the temperature enters only by the Fermi function. Spin–orbit coupling, localisation beyond the cell, and a real sample's impurities, voids and surfaces are left out.", "known_error": "It narrowly missed our bar on 93 measured amorphous metals with under 40% of Mn, Fe and Co. It was about 10% low on average, and the root-mean-square error of the logarithm was 26% (32% among films), against 53% for one constant. By a split made afterwards, the 71 that are based on transition metals give 21% against 28%, with 83% of clearly different pairs in the right order, where our bar is 85%. All ten that measure over 300 µΩ cm came out at 0.4 to 0.7 of that. Only one of the 93 held nitrogen, and none was a boride or phosphide of an early transition metal.", "at_300_k_microohm_cm": 143.0, "at_other_broadenings_microohm_cm": {"0.05 eV": 139.0, "0.2 eV": 140.0, "0.4 eV": 136.0}, "notes_on_the_results": {"cautions": ["Among the checked alloys that were calculated at 100 to 200 µΩ cm, one constant did as well as this method (22%), so a small difference from another such alloy may not be real."]}}, "density_of_states": {"method": "Our sums over the same levels, in r²SCAN without spin, by our plane-wave PAW DFT code, each broadened by exp(−x²/s²) with s = 0.15 eV, and counting both spins.", "known_error": "It wasn't checked against measurements. A measured Sommerfeld coefficient is larger than the bare one, by the electrons' coupling to vibrations and spins.", "at_the_fermi_level_per_ev_and_atom": 0.91}, "run_times": ["r²SCAN ground state and Kubo–Greenwood sums in our DFT code (102 atoms): 258 s on 16 vCPUs (AMD EPYC)."]}